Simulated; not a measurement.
{"formula": "BaCd11", "space_group": "I4_1/amd", "property": "plasma frequency and Fermi velocity", "method": {"name": "r²SCAN", "program": "The DFT code and BoltzTraP2 26.3.1", "known_error": "In our tests on 28 metals, its plasma frequencies missed the measured ones by 13% in the median and were mostly too high, most of all in the magnets Fe and FeSn, at 1.7 and 2.6 times the measured."}, "notes": ["BoltzTraP2 interpolated the bands from 261 irreducible k-points. The sums over the Fermi surface are at 300 K, without spin–orbit coupling. The plasma frequency is Drude's, unscreened. All electrons are taken to have one mean free path λ, which isn't calculated. Correlations that make electrons heavier are left out."], "caution": "The crystal's structure or ground state is in some doubt; see the notes after the results.", "values": {"plasma_frequency_eV": 3.67, "rms_fermi_velocity_1e5_m_per_s": 7.7, "resistivity_times_mean_free_path_1e-16_ohm_m2": 30.6, "lowest_plasma_frequency_eV": 3.31, "highest_plasma_frequency_eV": 3.84, "resistivity_times_mean_free_path_along_best_axis_1e-16_ohm_m2": 28.5, "resistivity_times_mean_free_path_along_worst_axis_1e-16_ohm_m2": 36.1}, "structure": {"origin_choice": 2, "cell": {"a": 12.045, "c": 7.777}, "sites": [["Ba", "4a", 0, 0.75, 0.125], ["Cd", "4b", 0, 0.25, 0.375], ["Cd", "8d", 0, 0, 0.5], ["Cd", "32i", 0.1213, 0.0447, 0.1767]], "relaxed_in": "r²SCAN", "starting_structure": "a calculated one from the Materials Project"}, "ground_state": {"method": "r²SCAN", "program": "dft", "energy_above_hull_meV_per_atom": 0, "magnetic_order": "none"}, "notes_on_the_results": {"notes": ["The plasma frequency is 3.84 eV in the ab plane and 3.31 along c, with a root mean square of 3.67. On their own k-mesh, these sums have 0.20 states per eV and atom at the Fermi level.", "The resistivity times λ is 28.5 × 10⁻¹⁶ Ω m² in the ab plane and 36.1 along c, with a harmonic mean of 30.6.", "The remaining notes are on the crystal's structure and ground state.", "Learned potentials relaxed some other structures of this formula and put them higher, and DFT didn't calculate them, so one may still be lower."]}, "run_times": {"this_property": ["r²SCAN single point with band energies, 7 runs (24 atoms, 96 k-points): from 17 s (bands at 26 k-points) to 2.7 min (bands at 320 k-points) on 16 vCPUs, summing to 11 min.", "BoltzTraP2, band interpolation and Boltzmann transport, 4 runs (24 atoms, 10 bands): from 5 s (46 irreducible k-points) to 9 s (120 irreducible k-points) on 4 vCPUs (AMD EPYC), summing to 28 s.", "Together these used 3.1 vCPU-hours."]}}